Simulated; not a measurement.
{"formula": "Cd4ZnSe5", "space_group": "R3m", "property": "point defect", "of": {"defect": "interstitial H"}, "method": {"name": "r²SCAN+rVV10 supercell at one k-point, searched from several starting structures in PBEsol, corrected for its size, and set against HSE06's band edges", "program": "VASP 6.6.1, with our DFT code for the band edges and the permittivity, and pydefect 0.10.1 for the correction", "known_error": "Hydrogen's levels were 0.07 eV from measured ones on average in eight semiconductors; formation energies were 0.5 eV off for Schottky and Frenkel pairs, nearly all in halides, and a like calculation of neutral oxygen vacancies was 0.8 eV off."}, "notes": ["Charges from +1 to −1 were calculated, in a supercell of 70 atoms whose images lie 11.2 Å apart. There, at one mean-value k-point, away from Γ, VASP relaxed eleven defect structures with PBEsol, and then, with r²SCAN+rVV10, the best at each charge that the defect held. A relaxation stops, often at its first step in the second functional, once it is predicted to gain under 4 meV more in the first or 8 meV in the second, and that gain is counted. One that runs out of steps may have up to 50 meV left. The size correction (after Kumagai and Oba) uses a static permittivity of 9.7 to 10.1 by axis.", "H₂ is taken as no richer than at 1000 K and 1 bar, and all else is at 0 K.", "Only its likeliest places were calculated, so a lower one may have been missed. Only the nearest neighbours are listed, so longer bonds may be left out."], "caution": "The crystal's structure or ground state is in some doubt; see the notes after the results.", "values": {"host_band_gap_eV": 1.57, "stable_charges": [1, -1], "transition_levels": [{"charges": "+1/-1", "above_valence_band_eV": 1.26, "below_conduction_band_eV": 0.31}], "formation_energy_with_fermi_level_at_valence_band_top_eV": {"+1": 0.75, "-1": 3.27}, "formation_energy_with_fermi_level_in_mid_gap_eV": 1.54, "growth_for_these_energies": {"favours_the_defect": "most", "chemical_potentials_from_elements_at_0_K_eV": {"H": -0.71}, "in_equilibrium_with": ["H₂ gas at 1000 K and 1 bar"]}}, "structure": {"cell": {"a": 4.24, "c": 52.336}, "sites": [["Cd", "3a", 0, 0, 0], ["Cd", "3a", 0, 0, 0.1965], ["Cd", "3a", 0, 0, 0.4018], ["Cd", "3a", 0, 0, 0.5983], ["Zn", "3a", 0, 0, 0.7986], ["Se", "3a", 0, 0, 0.0503], ["Se", "3a", 0, 0, 0.2468], ["Se", "3a", 0, 0, 0.4523], ["Se", "3a", 0, 0, 0.6485], ["Se", "3a", 0, 0, 0.8452]], "relaxed_in": "r²SCAN+rVV10", "starting_structure": "a calculated one from the Alexandria database"}, "ground_state": {"method": "r²SCAN+rVV10", "program": "our DFT code", "energy_above_hull_meV_per_atom": 18, "magnetic_order": "none"}, "notes_on_the_results": {"notes": ["Aligned by the mean electrostatic potential, HSE06's valence-band top lies 0.27 eV below r²SCAN+rVV10's, and its conduction-band bottom 0.26 eV above r²SCAN+rVV10's, whose gap is 1.04 eV with the supercell's settings. Unless it is said below, a deep level stays put while those edges move, so its depth changes by that edge's shift.", "The level (+1/−1) takes more than one electron at once (negative U), and there the charge 0 lies 0.29 eV higher by a hydrogen-like estimate.", "At a charge of +1, it has 1 Se at 1.49 Å, and one Cd atom has moved 0.7 Å away from it. At a charge of −1, it has 1 Zn at 1.66 Å.", "The remaining notes are on the crystal's structure and ground state.", "At its size, the gap in r²SCAN+rVV10 is typically 20 to 40% too narrow, by our tests, and can be under half the real one."]}, "run_times": {"this_property": ["Our DFT code, r²SCAN single point, 2 runs (10 atoms): 15 s (49 k-points) and 31 s (169 k-points) on 4 vCPUs (AMD EPYC).", "Our DFT code, r²SCAN single point with band energies, 2 runs (10 atoms, 49 k-points): 15 s (bands at 3 k-points) and 25 s (bands at 28 k-points) on 4 vCPUs (AMD EPYC).", "Our DFT code, HSE06 single point (10 atoms, 64 k-points): 83 s on 16 vCPUs (Intel Xeon).", "Our DFT code, r²SCAN single point with band energies (10 atoms, 100 k-points, bands at 4 k-points): 15 s on 4 vCPUs (Intel Xeon 6975P-C).", "Our DFT code, r²SCAN DFPT Γ-point phonons, permittivity and Born charges with their ground state (10 atoms, 100 k-points, 200-point k-mesh for the density and further k-points of its own for the field's response): 6.9 min on 4 vCPUs (Intel Xeon Platinum 8488C).", "pydefect, finite-size charge corrections, 15 runs: 2 to 4 s each on 4 vCPUs (AMD EPYC), summing to 35 s.", "Its runs, timed or not, include those on the perfect crystal, and any on an element, but not those behind its hull of competing phases."]}}